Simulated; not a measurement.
{"formula": "Ba4Mg3Ga", "space_group": "P4/mmm", "property": "electric field gradients and quadrupole couplings", "method": {"name": "r²SCAN", "program": "dft", "known_error": "In our tests on 74 crystals, 83 quadrupole couplings of various elements lay typically 10% from the measured ones, and within 25% four times in five, though small ones can be far off."}, "notes": ["The gradients are for atoms at rest. Vzz is the tensor's principal value of largest size. A coupling is the size of eQVzz/h, for the isotope's tabulated quadrupole moment Q (Stone, IAEA, INDC(NDS)-0833, 2021). A site's number counts its element's sites in the structure's order."], "caution": "Some of these results are doubtful; see the notes after them.", "structure": {"cell": {"a": 4.237, "c": 17.638}, "sites": [["Ba", "2g", 0, 0, 0.1301], ["Ba", "2g", 0, 0, 0.3916], ["Mg", "1c", 0.5, 0.5, 0], ["Mg", "2h", 0.5, 0.5, 0.2581], ["Ga", "1d", 0.5, 0.5, 0.5]], "relaxed_in": "r²SCAN", "starting_structure": "a calculated one from the Alexandria database"}, "values": {"sites": {"Ba1": {"Vzz_1e21_V_per_m2": -3.76, "asymmetry": 0.0, "isotope": "137Ba", "quadrupole_coupling_size_MHz": 21.4, "highest_NQR_line_MHz": 10.7}, "Ba2": {"Vzz_1e21_V_per_m2": 2.51, "asymmetry": 0.0, "isotope": "137Ba", "quadrupole_coupling_size_MHz": 14.3, "highest_NQR_line_MHz": 7.16}, "Mg1": {"Vzz_1e21_V_per_m2": -0.05, "asymmetry": 0.0, "isotope": "25Mg", "quadrupole_coupling_size_MHz": 0.223, "highest_NQR_line_MHz": 0.067}, "Mg2": {"Vzz_1e21_V_per_m2": 0.21, "asymmetry": 0.0, "isotope": "25Mg", "quadrupole_coupling_size_MHz": 1.0, "highest_NQR_line_MHz": 0.301}, "Ga": {"Vzz_1e21_V_per_m2": -2.04, "asymmetry": 0.0, "Vzz_axis": "along c", "isotope": "69Ga", "quadrupole_coupling_size_MHz": 8.42, "highest_NQR_line_MHz": 4.21}}}, "ground_state": {"method": "r²SCAN", "program": "dft", "energy_above_hull_meV_per_atom": 57, "magnetic_order": "none"}, "notes_on_the_results": {"notes": ["By Löwdin's projections, Ga's p orbital along the axis of Vzz holds 0.81 electrons, and the two across it 0.64 each on average. These counts move charge from anions to cations, so they compare only between sites with like neighbours, and to about 0.03 electron. In our tests an imbalance of under 0.2 electron followed the gradient poorly.", "At Ba1, Ba2, Mg1 and Mg2, a coarser mesh of k-points may change the gradient by up to a quarter, or by 0.04 × 10²¹ V/m² where it is small."]}, "run_times": {"this_property": ["r²SCAN single point with electric field gradients (8 atoms, 1,350 k-points): 12 s on 16 vCPUs (AMD EPYC).", "r²SCAN single point with electric field gradients (8 atoms, 676 k-points): 27 s on 4 vCPUs (AMD EPYC).", "r²SCAN single point (8 atoms, 256 k-points): 19 s on 4 vCPUs (AMD EPYC).", "Together these used 6.3 vCPU-minutes."]}}